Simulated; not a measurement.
{"fragment": "O", "formula": "O", "covered_by": "I*, 7 in the cell, or 6.2 a nm²", "face": "Mo(110)", "about": "Part of a network of reactions for the thermal atomic layer deposition of Mo on itself. The slab was cut from the crystal at rev-vdW-DF2's lattice (a = 3.149 Å), and is 6.7 Å thick, with its lowest 50% of atoms held. In rev-vdW-DF2's tests of this slab with Cl, CO and an adatom, a finer k-mesh than the energies' moved an energy of adsorption by up to 0.03 eV (1.5%), a wider cell (where the site was the same) by 0.02 eV (0.8%), and more held layers by 0.02 eV (0.9%), where the percentages are of those energies' mean size. ", "method": "Plane-wave PAW DFT in our DFT code. rev-vdW-DF2 made the structures and vibrations, from starts that learned potentials proposed, and r²SCAN+rVV10, optB88-vdW and RPBE are single points on those structures. optB88-vdW is close kin to rev-vdW-DF2, so their agreement shows little. RPBE has no dispersion, so it binds large fragments too weakly, to the slab and to each other. A star marks what is adsorbed. Energies are electronic, with no zero-point energy unless they say so. PET-MAD ran with D3 dispersion. The slab is Mo64, with its lowest 32 atoms held, in a cell of 1.12 nm² by 22.5 Å, with a dipole correction. Its k-mesh is 2×2 shifted for structures and 3×3 for energies, which are extrapolated from a Gaussian smearing of 0.2 eV. Each energy had a search for lower electronic states. rev-vdW-DF2's also tested for a magnet, and the other methods have spin only where it found one. In a bond or a structure the slab's atoms are marked (s) and the layer's (l), and z is from the slab's highest atom under the layer alone. Atoms count as bonded within 1.22 times the sum of their covalent radii plus 0.1 Å, and hollows of different stacking aren't told apart. Wavenumbers are with the slab held still, so by the reduced mass the stretch of a bond to one of its atoms is too low, by up to about half where that atom is much the lighter. The layer is held still too, so the stretch of a heavy atom's bond to one of its light atoms can be several times too low. The layer's copies are spectators, and whatever the equation names is added to them. Every structure has that same count, which stay whole on the slab but are arranged anew, and its energy is taken against the layer alone, as its own search arranged it, which needn't be the lowest way. What is added can squeeze the spectators into the rest of a small cell, which can cost more than on a wide face at this coverage. Only a metal atom that is added, bare or in a complex, may bond to spectators, and not if one of its ligands is their like. Any other bond to one counts as another species, and so as another step. Whether such a layer would form, or last at a process's temperature, isn't tested here.", "the_layer_alone_in_rev-vdW-DF2": {"copies_by_their_bonds": {"I to 3 Mo": 6, "I to 4 Mo": 1}}, "known_errors": ["Against 9 binding energies of H, O and small molecules on Ru, Rh and Ir, derived from measurements, the mean absolute error was 0.33 eV (29% of the mean size) in rev-vdW-DF2, 0.49 (43%) in r²SCAN+rVV10, 0.33 (29%) in optB88-vdW and 0.29 (25%) in RPBE. In rev-vdW-DF2, all of them were too strong. RPBE's error is mostly that of NH₃ and two alkanes, which it binds too weakly or not at all. In rev-vdW-DF2, 7 differences between them of over 0.2 eV (0.61 on average) were 25% off, and 100% had the right sign. So rev-vdW-DF2 missed our pass mark (0.2 eV and 25%, with differences under 50% off and 85% right in sign). Trends between faces are barely tested. No measured case had a halogen, a precursor or a large ligand, or was on Mo or a compound.", "That check is of clean faces. Among spectators only two values were checked, water's binding among O on Ru and CO's barrier to burning among O on Rh (with 0.44 of a layer, against the measured 0.5), and the mean absolute error was 0.18 eV (20% of the mean size) in rev-vdW-DF2, 0.33 (37%) in r²SCAN+rVV10, 0.18 (21%) in optB88-vdW and 0.27 (30%) in RPBE. These are too few for a pass.", "A lower arrangement may exist. A fragment that is no step's reactant has seldom had such a start.", "Of 161 random states and tops on covered faces, a search twice as long from another seed found one lower by over 0.1 eV for 29 (18%), by 1.12 eV at most, and only a higher one for 25. It found one for 1 of the 2 that had none.", "In 14 random cases with no spin in the narrower cells, VASP's r²SCAN+rVV10 gave the saddles' heights over their two ends within 0.008 eV of this program's on average (1.0% of their mean size), and 0.04 eV at worst."], "search": "The learned potential PET-MAD relaxed 72 starts, and then 32 changes to the lowest. Some were set aside, as it bonded to a spectator (10 starts). Another learned potential relaxed the lowest again. DFT relaxed 2 of the proposed structures.", "reaction": "H2O(g) → O* + H2(g)", "its_energy_eV": {"covered": {"rev-vdW-DF2": -1.41, "r²SCAN+rVV10": -1.46, "optB88-vdW": -1.51, "RPBE": -0.92, "range": "0.59 eV, 45% of their mean size (0.10 eV without RPBE)", "signs": "agree"}, "clean": {"rev-vdW-DF2": -1.82, "r²SCAN+rVV10": -1.92, "optB88-vdW": -1.91, "RPBE": -1.41}}, "rise_from_the_clean_face_eV": {"rev-vdW-DF2": 0.41, "r²SCAN+rVV10": 0.45, "optB88-vdW": 0.4, "RPBE": 0.49, "range": "0.09 eV, 21% of their mean size (0.05 eV without RPBE)", "signs": "agree"}, "in_rev-vdW-DF2": {"bonded": "O to 3 Mo", "bonded_on_the_clean_face": "O to 3 Mo", "bonds_to_the_slab_Å": {"O1–Mo(s)": [2.03, 2.06, 2.06]}, "bader_charge_e": -1.07, "work_function_eV": {"the_layer_alone": 4.12, "with_it": 4.16}, "wavenumbers_cm-1": "315 360 496", "to_the_nearest_spectators_Å": ["O1–I(l) 3.62", "O1–I(l) 3.62", "O1–I(l) 4.23"], "structure_Å": "O1 0.00 0.00 1.11; Mo(s) -1.48 -0.87 -0.03; Mo(s) 1.28 -0.91 -0.18; Mo(s) 0.32 1.69 -0.03; I(l) 0.36 3.41 2.27; I(l) -3.09 -1.48 2.27; I(l) 3.96 0.99 2.23"}, "run_times": ["a search for a fragment's layers with the learned potential PET-MAD (74 atoms): 528 s on 16 vCPUs (AMD EPYC).", "anneals by molecular dynamics, and relaxations with a learned potential, and not DFT (71 atoms): 73 s on one shared H100.", "relaxations with a learned potential, and not DFT, 2 runs (71 to 72 atoms): 1 to 2 s each on one shared H100.", "rev-vdW-DF2 relaxation of a slab in our DFT code, 7 runs (71 to 72 atoms): 47 to 97 s each on 16 vCPUs (AMD EPYC, Intel Xeon).", "rev-vdW-DF2 single point on a slab in our DFT code, with a search for lower electronic states, 3 runs (71 to 72 atoms): 50 to 288 s each on 16 vCPUs (AMD EPYC, Intel Xeon).", "a search for a fragment's poses with the learned potential PET-MAD (65 atoms): 39 s on 16 vCPUs (AMD EPYC).", "a search for a fragment's poses among spectators with the learned potential PET-MAD (72 atoms): 291 s on 16 vCPUs (Intel Xeon).", "r²SCAN+rVV10 single point on a slab in our DFT code, with a search for lower electronic states, 2 runs (71 to 72 atoms): 153 to 398 s each on 16 vCPUs (AMD EPYC, Intel Xeon).", "optB88-vdW single point on a slab in our DFT code, with a search for lower electronic states, 2 runs (71 to 72 atoms): 46 to 93 s each on 16 vCPUs (AMD EPYC, Intel Xeon).", "RPBE single point on a slab in our DFT code, with a search for lower electronic states, 2 runs (71 to 72 atoms): 42 to 94 s each on 16 vCPUs (AMD EPYC, Intel Xeon).", "rev-vdW-DF2 force constants of an adsorbate by finite differences in our DFT code (72 atoms): 84 s on 16 vCPUs (AMD EPYC)."]}